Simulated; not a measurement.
{"formula": "C17H15N2O2", "space_group": "Cc", "property": "band gap", "method": {"name": "HSE06, without phonons or spin–orbit coupling", "program": "dft"}, "notes": ["The least direct gap is taken within one spin.", "Coordinates of k are in the reciprocal axes of the conventional cell.", "The remaining notes are on the crystal's structure and ground state.", "r²SCAN+rVV10 can choose the wrong magnetic order, or give one to a crystal that really has none."], "caution": "The crystal's structure or ground state is in some doubt; see the notes after the results.", "structure": {"cell": {"a": 29.667, "b": 7.016, "c": 6.094, "beta": 90.49}, "sites": [["C", "4a", 0, 0.1505, 0], ["C", "4a", 0.0294, 0.3355, 0.2648], ["C", "4a", 0.0447, 0.176, 0.9528], ["C", "4a", 0.0633, 0.294, 0.12], ["C", "4a", 0.1403, 0.1706, 0.5625], ["C", "4a", 0.1941, 0.2541, 0.8371], ["C", "4a", 0.2027, 0.3405, 0.0402], ["C", "4a", 0.2292, 0.1669, 0.7234], ["C", "4a", 0.2456, 0.3384, 0.1301], ["C", "4a", 0.2724, 0.1678, 0.8121], ["C", "4a", 0.2809, 0.2532, 0.0152], ["C", "4a", 0.3646, 0.2424, 1.0023], ["C", "4a", 0.3685, 0.3158, 0.7901], ["C", "4a", 0.403, 0.1737, 0.111], ["C", "4a", 0.4099, 0.318, 0.688], ["C", "4a", 0.4445, 0.1774, 1.009], ["C", "4a", 0.4483, 0.2485, 0.7954], ["H", "4a", 0.0299, 0.4229, 0.41], ["H", "4a", 0.0616, 0.115, 0.8136], ["H", "4a", 0.0974, 0.3462, 0.1305], ["H", "4a", 0.1051, 0.2016, 0.5274], ["H", "4a", 0.1451, 0.0165, 0.5777], ["H", "4a", 0.1613, 0.2244, 0.4292], ["H", "4a", 0.1753, 0.4113, 0.1237], ["H", "4a", 0.2236, 0.0981, 0.5666], ["H", "4a", 0.2525, 0.4024, 0.2884], ["H", "4a", 0.2992, 0.0985, 0.7234], ["H", "4a", 0.3396, 0.3734, 0.7037], ["H", "4a", 0.3998, 0.1188, 0.276], ["H", "4a", 0.4115, 0.3744, 0.5231], ["H", "4a", 0.4739, 0.127, 0.0978], ["H", "4a", 0.4744, 0.4297, 0.4149], ["O", "4a", 0.1509, 0.2645, 0.7639], ["O", "4a", 0.3254, 0.2475, 0.3288], ["N", "4a", 0.3238, 0.2468, 0.118], ["N", "4a", 0.4905, 0.2526, 0.6913]], "relaxed_in": "r²SCAN+rVV10", "starting_structure": "a measured one from the Crystallography Open Database"}, "values": {"band_gap_eV": 1.91, "gap_type": "between opposite spins", "valence_top_at": "Γ", "conduction_bottom_at": "zone-boundary point k = (0.5, 0.5, 0)", "least_direct_gap_eV": 2.82, "least_direct_gap_at": "Γ", "sizes_of_the_largest_moments_within_atomic_spheres_μB": {"O": 0.24, "N": 0.18}}, "ground_state": {"method": "r²SCAN+rVV10", "program": "dft", "energy_above_hull_meV_per_atom": 271, "band_gap_eV": 1.04, "magnetic_order": "ferromagnetic", "kind_of_order_is_decided_in_this_method": false}, "notes_on_the_results": {"notes": ["The valence top is in the majority spin, and the conduction bottom in the other.", "The remaining notes are on the crystal's structure and ground state.", "Its volume ends 7% smaller than in the measured structure from which it began. The calculation leaves out thermal and zero-point expansion.", "The magnetic order is undecided, since the lowest states are too close to rank with confidence.", "The gap depends on the order: in r²SCAN+rVV10 and on the same k-points, another state, with opposed spins and no net moment, has a gap that is 0.07 eV wider."]}, "run_times": {"this_property": ["HSE06 single point with band energies (72 atoms, 12 k-points, bands at 4 k-points, spin-polarised): 2.6 min on 16 vCPUs (Intel Xeon)."]}}